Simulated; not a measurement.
{"formula": "BaMgF4", "space_group": "Cmcm", "property": "Seebeck coefficient against doping and temperature", "of": {"carriers": "holes"}, "method": {"name": "Boltzmann equation at a constant relaxation time, on HSE06's bands with spin–orbit coupling, as our own script fitted them to its levels and r²SCAN's", "program": "The DFT code and BoltzTraP2 26.3.1", "known_error": "In our only tests with gaps over 1 eV in r²SCAN, on three oxides and TiCoSb, whose gaps reach 2.2 eV, it fell short of all 14 measured coefficients, typically by a third."}, "notes": ["BoltzTraP2 interpolated the bands from 104 k-points that symmetry leaves distinct, and misses further points near the edges by about 2 meV.", "Each mass is that of one parabolic band with as many holes and the same conductivity or Seebeck coefficient.", "The values without an axis are for grains of all orientations side by side.", "While one sign of carrier conducts, the coefficient depends on how the relaxation time changes with energy, and not on its length. The second set of values has scattering in proportion to the density of states, which in doped crystals missed measurements by more, nearly always falling short, and sometimes had the wrong sign.", "Doping only moves the Fermi level in the static crystal's bands, which is crude at 10²¹ per cm³. Phonon drag and polarons are left out, and whether the crystal can be so doped or so heated isn't calculated.", "The remaining notes are on the crystal's structure and ground state.", "A real form can lie above another if it is made at high pressure or temperature. DFT can also misrank two forms, as r²SCAN puts rutile above anatase, and hcp Co above bcc.", "The gap of a halide in r²SCAN is typically 25 to 35% too narrow, by our tests."], "caution": "Some of these results are doubtful; see the notes after them.", "structure": {"cell": {"a": 4.153, "b": 14.263, "c": 5.751}, "sites": [["Ba", "4c", 0, 0.3563, 0.25], ["Mg", "4c", 0, 0.0914, 0.25], ["F", "4a", 0, 0, 0], ["F", "4c", 0, 0.5843, 0.25], ["F", "8f", 0, 0.1869, 0.0114]], "relaxed_in": "r²SCAN", "starting_structure": "a calculated one from the Materials Project"}, "values": {"net_doping_per_cm3": [1e+18, 1e+19, 1e+20, 1e+21], "seebeck_coefficient_microvolt_per_K": {"300 K": [760, 563, 371, 205], "600 K": [882, 684, 486, 292], "900 K": [930, 732, 534, 337]}, "seebeck_coefficient_with_scattering_by_density_of_states_microvolt_per_K": {"300 K": [604, 406, 214, 56], "600 K": [761, 563, 366, 180], "900 K": [844, 646, 448, 256]}, "seebeck_coefficient_by_axis_microvolt_per_K": {"a": {"300 K": [776, 578, 385, 212], "600 K": [875, 677, 478, 283], "900 K": [921, 723, 524, 327]}, "b": {"300 K": [753, 556, 363, 200], "600 K": [902, 704, 506, 314], "900 K": [950, 752, 554, 357]}, "c": {"300 K": [741, 543, 353, 197], "600 K": [876, 678, 480, 287], "900 K": [926, 728, 530, 333]}}, "conductivity_over_relaxation_time_1e18_per_ohm_m_s": {"300 K": [0.0043, 0.043, 0.42, 3.5], "600 K": [0.0024, 0.024, 0.24, 2.3], "900 K": [0.0019, 0.019, 0.19, 1.8]}, "conductivity_over_relaxation_time_by_axis_1e18_per_ohm_m_s": {"a": {"300 K": [0.0061, 0.061, 0.6, 5.3], "600 K": [0.0035, 0.035, 0.35, 3.3], "900 K": [0.0026, 0.026, 0.26, 2.5]}, "b": {"300 K": [0.0031, 0.031, 0.3, 2.4], "600 K": [0.0018, 0.018, 0.18, 1.7], "900 K": [0.0016, 0.016, 0.16, 1.5]}, "c": {"300 K": [0.0037, 0.037, 0.35, 2.7], "600 K": [0.0019, 0.019, 0.19, 1.8], "900 K": [0.0014, 0.014, 0.14, 1.4]}}, "fermi_level_below_the_valence_band_top_eV": {"300 K": [-0.15, -0.09, -0.03, 0.04], "600 K": [-0.4, -0.28, -0.16, -0.03], "900 K": [-0.66, -0.48, -0.3, -0.12]}, "conductivity_mass_in_electron_masses": {"300 K": [6.5, 6.6, 6.8, 8.1], "600 K": [12, 12, 12, 12], "900 K": [15, 15, 15, 15]}, "seebeck_mass_in_electron_masses": {"300 K": [7.9, 8.0, 8.3, 10], "600 K": [10, 10, 10, 10], "900 K": [9.8, 9.8, 9.8, 9.8]}, "highest_power_factor_over_relaxation_time_1e10_W_per_m_K2_s": {"300 K": 15, "600 K": 19, "900 K": 21}, "doping_at_that_power_factor_per_cm3": {"300 K": 1e+21, "600 K": 1e+21, "900 K": 1e+21}, "seebeck_coefficient_at_that_power_factor_microvolt_per_K": {"300 K": 205, "600 K": 292, "900 K": 337}, "gap_of_these_bands_eV": 9.37}, "ground_state": {"method": "r²SCAN", "program": "dft", "energy_above_hull_meV_per_atom": 12, "magnetic_order": "none"}, "notes_on_the_results": {"notes": ["The holes are so heavy that they may hop rather than move in bands, which the calculation assumes.", "The bands are r²SCAN's, corrected by a fit to HSE06's own levels at 42 k-points. Near the edges the fit misses a point that is left out of it by about 2 meV, on average.", "The bands have a gap of 9.37 eV, against a gap of 8.13 eV in r²SCAN with spin–orbit coupling.", "Within 0.3 eV of their top, the valence bands have maxima at Γ (one valley), at Γ (one valley, 0.07 eV lower), at the zone-boundary point k = (0.5, 0.5, 0.5) (one valley, shared by 2 bands, 0.07 eV lower), at the zone-boundary point k = (0.5, 0.5, 0) (2 valleys, 0.12 eV lower) and further off at other points. Here k is in the reciprocal axes of the conventional cell. Valleys with a barrier of under 15 meV between them count as one.", "The highest power factor is sought among the dopings of 10¹⁷ to 10²¹ per cm³ that give the coefficient the carriers' own sign, and leave the Fermi level within 0.5 eV of the gap. At 300, 600 and 900 K it is still rising at one of those limits.", "The remaining notes are on the crystal's structure and ground state.", "Another structure of this formula, a measured one (COD 2104451) in space group Cmc2_1, lies 8 meV per atom below the crystal."]}, "run_times": {"this_property": ["r²SCAN+SOC single point with band energies, 4 runs (12 atoms, 48 k-points): from 10 s (bands at 12 k-points) to 16 s (bands at 64 k-points) on 16 vCPUs (AMD EPYC), summing to 53 s.", "r²SCAN+SOC single point with band energies (12 atoms, 48 k-points, bands at 4 k-points): 13 s on 4 vCPUs (AMD EPYC).", "Gaussian-process model of a hybrid's correction to the bands, 3 runs: 1 to 2 s each on 4 vCPUs (AMD EPYC), summing to 4 s.", "HSE06+SOC single point with band energies, 2 runs (12 atoms, 36 k-points, light settings): 53 s (bands at 12 k-points) and 56 s (bands at 18 k-points) on 16 vCPUs (AMD EPYC).", "BoltzTraP2, band interpolation and Boltzmann transport (12 atoms, 16 bands, 104 irreducible k-points): 7 s on 4 vCPUs (AMD EPYC).", "BoltzTraP2, band interpolation and search for valleys (12 atoms, 16 bands, 104 irreducible k-points): 4 s on 4 vCPUs (AMD EPYC).", "Together these used 45 vCPU-minutes."]}}